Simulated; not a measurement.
{"formula": "YMgAlSe4", "space_group": "Imma", "property": "point defect", "of": {"defect": "N on Se's site", "site": ["Se", "8h", 0, 0.0065, 0.7524]}, "method": {"name": "HSE06 supercell at one k-point, with the atoms held where r²SCAN+rVV10 left them after a search in PBEsol, and corrected for its size", "program": "VASP 6.6.1, with our DFT code for the band gap and the permittivities, and pydefect 0.10.1 for the correction", "known_error": "Only two deep acceptors' levels were checked, which were 0.06 and 0.13 eV deeper than measured; it binds localised holes less deeply than our study in r²SCAN, by up to 2 eV in the widest gaps."}, "notes": ["Only the nearest neighbours are listed, so longer bonds may be left out."], "caution": "Some of these results are doubtful; see the notes after them.", "values": {"host_band_gap_eV": 1.4, "stable_charges": [0, -1], "further_charges_may_be_stable": true, "transition_levels": [{"charges": "0/-1", "above_valence_band_eV": null, "below_conduction_band_eV": null}]}, "structure": {"cell": {"a": 7.867, "b": 7.874, "c": 11.121}, "sites": [["Y", "4c", 0.25, 0.25, 0.25], ["Mg", "4a", 0, 0, 0], ["Al", "4e", 0, 0.25, 0.619], ["Se", "8h", 0, 0.0065, 0.7524], ["Se", "8i", 0.2408, 0.25, 0.9963]], "relaxed_in": "r²SCAN+rVV10", "starting_structure": "a calculated one from the Alexandria database"}, "ground_state": {"method": "r²SCAN+rVV10", "program": "our DFT code", "energy_above_hull_meV_per_atom": 58, "magnetic_order": "none"}, "notes_on_the_results": {"notes": ["Charges from +1 to −1 were calculated, in a supercell of 56 atoms whose images lie 11.1 Å apart. There, at one mean-value k-point, away from Γ, VASP relaxed ten defect structures with PBEsol, and then, with r²SCAN+rVV10, the best at each charge that the defect held. A relaxation stops, often at its first step in the second functional, once it is predicted to gain under 4 meV more in the first or 8 meV in the second, and that gain is counted. One that runs out of steps may have up to 50 meV left. The size correction (after Kumagai and Oba) uses a static permittivity of 11.8 to 13.5 by axis. Of two sites it is on the one that is lowest at a charge of −1, by 0.40 eV in PBEsol. Its other charges were started only there, and on another site its levels may differ.", "VASP then ran HSE06 on two of the defect's structures and on the perfect cell, with the atoms held. Those are the states that were stable in r²SCAN or might become so, and the hybrid hasn't tested any other charge. The valence-band top is the perfect cell's highest level, moved by r²SCAN's step from its k-point to the true top, and the gap of 1.4 eV is HSE06's by our DFT code.", "As the Fermi level rises through the gap, the defect's charge goes from 0 to −1. (0/−1) isn't settled: at a charge of 0, the study in r²SCAN, with self-interaction taken out, traps its hole, and the hybrid binds it less than that study does, and by under 0.6 eV if at all, on a structure from that study. It isn't known whether the defect can turn positive.", "Counting from the valence-band top, the study from r²SCAN+rVV10's energies, in the same gap, has (0/−1) at 0.40 eV. That study's energy at a charge of 0 isn't plain r²SCAN's, whose self-interaction tends to spread a carrier. The trapped hole's energy is taken from its orbital, as calculated in the same structure without that carrier.", "At a charge of −1, it has 1 Al at 1.87 Å, 1 Mg at 2.19 Å and 2 Y at 2.30 Å, where Se had 1 Al at 2.42 Å, 1 Mg at 2.75 Å and 2 Y at 2.82 Å.", "With self-interaction taken out, the study in r²SCAN traps a hole 0.40 eV from the valence-band top, at a charge of 0. Methods can differ by half an eV or more on such a carrier, even on one structure.", "These further numbers aren't settled. A state at a charge of 0 isn't counted, since a carrier is bound less than in r²SCAN with its self-interaction taken out. If it is counted, then by HSE06's own states, at 0 and −1, (0/−1) lies 0.20 eV above the valence-band top.", "No starting structure put a second hole into the first one's distortion, so a state with two may lie lower than any here, which would deepen its level or add one.", "The remaining notes are on the crystal's structure and ground state.", "At its size, the gap in r²SCAN+rVV10 is typically 20 to 40% too narrow, by our tests, and can be under half the real one."]}, "run_times": {"this_property": ["Our DFT code, r²SCAN single point, 2 runs (14 atoms): 8 s (3×3×3 k-mesh) and 18 s (5×5×5 k-mesh) on 4 vCPUs (AMD EPYC).", "Our DFT code, r²SCAN single point with band energies (14 atoms, 3×3×3 k-mesh, bands at 47 k-points): 10 s on 16 vCPUs (AMD EPYC).", "Our DFT code, r²SCAN single point with band energies, 2 runs (14 atoms): 11 s (3×3×3 k-mesh, bands at 5 k-points) and 13 s (4×4×4 k-mesh, bands at 4 k-points) on 4 vCPUs.", "Our DFT code, HSE06 single point (14 atoms, 48 k-points): 2.2 min on 16 vCPUs (Intel Xeon).", "Our DFT code, r²SCAN DFPT Γ-point phonons, permittivity and Born charges with their ground state (14 atoms, 72 k-points, further k-points of its own for the field's response): 60 s on 16 vCPUs (AMD EPYC).", "pydefect, finite-size charge corrections, 19 runs: 2 to 3 s each on 4 vCPUs, summing to 44 s.", "Its runs, timed or not, include those on the perfect crystal, and the semilocal search for the defect's structures."]}}